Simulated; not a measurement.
{"film": "amorphous InGaZnO₄ of low density (4.75 g/cm³)", "defect": "one or two trapped holes", "series": "Trapped holes in amorphous InGaZnO₄ of low density (4.75 g/cm³), from site to site", "method": "Plane-wave PAW DFT in our DFT code, at the one k-point (¼, ¼, ¼) and at the film's own fixed lattice. r²SCAN found the structures, with the middle of a smooth cutoff at 330 eV in the searches and then at 540 eV. HSE06, DD-PBE0 and HISS are single points at those structures, at 510 eV. DD-PBE0 has 1/ε∞ = 0.337 of exact exchange, by the film's calculated ε∞, and HISS is a double range-separated hybrid. An even number of electrons was relaxed without spin, and then tested for a lower magnetic state in r²SCAN, but not in the hybrids. \"HSE06, relaxed\" is no single point, but has each structure converged again in HSE06. At each charge DFT relaxed starting structures about the site. Where a first round of those gave a form of the wanted sort, with an even number of electrons, a learned potential proposed more. The lowest form of that sort was taken, which needn't be the lowest in the cell. Where hops were searched, it then settled, step by step, into any lower minimum that it reaches with its charge kept, either over less than 0.2 eV or, if that minimum is no hop away, by a way no higher than its lowest hop. The film wasn't annealed about it. No atom comes or goes, and charge 0 is the perfect film. At +2 two O are bonded, as a peroxide. The first starts lay within about 3.5 Å of the chosen O, and were followed wherever they relaxed to. At +1 one hole is trapped, within 4.2 Å of the chosen O, and may lie on other atoms. A single hole counts as trapped if two atoms have at least 0.45 of its spin in r²SCAN, by Hirshfeld's moments. r²SCAN tends to spread a hole, and to distort the film too little about it. It may find none where a hybrid would, and the hybrids' single points may bind one too weakly. That, or a missed form, would make the correlation energy U too low. So a hole was also relaxed in HSE06 directly, with the metals pushed back from one O near the defect, and the spin set there. It began from r²SCAN's lowest minimum, or from the form with no hole, and r²SCAN's starts may include its result. In \"HSE06, relaxed\", levels and comparisons between sites take the lower of the two forms, unless that hole went over 4.2 Å away. Where it's over 0.1 eV the lower, those comparisons leave out the other methods' values that involve this charge, as a film's means always do. They leave out those values in every method where HSE06's hole didn't stay at the defect, and r²SCAN's lies over 0.2 eV above one that spread or went elsewhere. A formation energy has the Fermi level at the same method's conduction edge and has Kumagai and Oba's correction for a charge's images. A level (q/q′) is the Fermi level at which those charges' lowest forms tie. Unless they say otherwise, levels are counted from the same method's conduction edge in the perfect cell, with its atoms at rest, so a positive one is in the band. The valence edge is that cell's highest filled level, and a level under it means that the holes would rather be in the band. Two charges' forms may lie at different places, and what is calculated from both then includes the energy of that move. The edges are from a 2×2×2 mesh through Γ. Electrons that spread over more than a quarter of the atoms are the band's, and give no value. Atoms' charges and spins, lengths and harmonic wavenumbers are r²SCAN's, the last with all but the defect's own atoms held. A free energy adds the ideal gases, those atoms' modes and an O₂'s spin states, less the chosen O's three modes for each O of the film that those atoms include or replace, and no other change in the film's vibrations or edges. To see whether the glass itself had relaxed, each of r²SCAN's forms was undone and relaxed, which can miss a gain. A form one hop away wasn't, and may include one. It's the end of a hop that was recorded, and others may end lower. In, Ga and Zn count as bonded to O, F or N within 2.65, 2.35 and 2.5 Å, and to Cl within 0.35 more. Two anions are bonded within 2.1 Å, or 2.3 with Cl. A metal's count of O leaves out an added O₂. Its bond to O is broken or made if it passes that length by 0.15 Å on both sides. Coordinates are in Å from the middle of the defect's anions, or from the O that has most of a lone hole, as are a form's distances to the chosen site and to other forms. The film's change leaves out any atom that is added or taken out, with its bonds.", "film's_making": "The film is modelled by 8 cubic, periodic and stoichiometric cells of 168 atoms, with no surface and no hydrogen of their own. A learned potential cooled each from a melt, at 10 K/ps from 1,900 to 700 K, in a swollen box that it then released, which left it less dense, with wider voids. r²SCAN relaxed the cells to zero pressure, though a cube keeps a shear stress of about 1 GPa, and aged them: it put a vacancy (neutral, and +2) or a proton at each O, or a hydride beside each metal atom, relaxed, undid that and relaxed again, and kept any form that was over 0.04 eV lower with no O–O or metal–metal bond. A wider search can still find lower ones. A sputtered or ALD film isn't made so, and its structure may differ.", "known_errors": "At 30 sites of ten such defects in three compositions, r²SCAN's search was repeated with up to twice the starts and other random shakes. Of their 55 forms, 51 kept their energy within 0.05 eV. The other four differed by 0.3 to 0.5 eV (20 to 35% of r²SCAN's mean gap), two each way, so a search can miss a lower form. In cells four times as large, relaxed again in r²SCAN at the lower cutoff and with no new search, 55 formation energies moved by 0.13 eV, and 39 levels by 0.12 (root mean squares; both about 9% of that gap). Those of charged added O, of two holes and of two trapped electrons moved by up to 0.5. One lone hole spread further there. At the same structures, 16 r²SCAN levels differed in VASP by 0.04 eV, and 47 formation energies by 0.08 (root mean squares; 3 and 6% of that gap). From each method's conduction edge, 27 two-electron levels of added O, and of N, F or Cl in an O's place, lay on average 0.60 eV higher in r²SCAN than in the RPA with G₀W₀'s edge, and 0.42 higher in HSE06 (20 and 14% of G₀W₀'s gap). DD-PBE0's and HISS's differed from the RPA's by 2 and 4% of it (root mean squares).", "lab_check": "No energy or level of this defect in an amorphous film was compared with a measurement, so those and their trends with composition are unchecked. We found no sound measured energy of a peroxide of In, Ga or Zn. In crystals, the enthalpies of making Li₂O₂, SrO₂ and BaO₂ from their metals' oxides and O₂ were compared with measured ones, at 298 K and with r²SCAN's harmonic modes. HSE06's were too high by 0.29 eV for each added O (a root mean square; 49% of their size), which misses our bar of 0.2 eV, DD-PBE0's by 49%, HISS's by 41% and r²SCAN's by 27%. HSE06's changes between metals were off by 17% of the measured changes, within our bar of 50%. In crystalline β-Ga₂O₃ a spin resonance is put down to a hole that traps itself on one O, though that is disputed. r²SCAN's search found none there, which is a miss. HSE06's direct relaxation was added after that, and so doesn't count, but traps one, with its level 0.14 eV (3% of the gap) over the valence edge. HSE06's gap of amorphous InGaZnO₄ is 21% under measured ones, and DD-PBE0's and HISS's are 8 to 9% over.", "cell": {"atoms": "In24 Ga24 Zn24 O96", "side_Å": 13.91, "film's_density_g/cm³": 4.75}, "site": "cell 2, site 151, an O that was chosen for having the largest share of its cell's highest filled level in r²SCAN", "that_O_in_the_perfect_film": {"Bader_charge_e": -1.26, "electron's_potential_energy_over_the_mean_at_O_eV": 0.8}, "cell's_gap_eV": {"r²SCAN": 1.58, "HSE06": 2.71, "DD-PBE0": 4.26, "HISS": 3.59, "HSE06, relaxed": 2.72}, "calculated_static_permittivity_in_the_correction": 8.0, "charges": [{"charge": "+2", "starting_structures": "46", "it_is": "a peroxide ion", "bonds": ["O–O at 1.493 Å"], "its_anions": [{"atom": "O", "its_metals_(and_how_many_O_each_has)": "Zn at 1.94 Å (4 O), In at 2.04 Å (6 O)", "Bader_charge_e": -0.67}, {"atom": "O", "its_metals_(and_how_many_O_each_has)": "Ga at 1.91 Å (4 O), In at 2.23 Å (5 O), In at 2.55 Å (6 O)", "Bader_charge_e": -0.72}], "from_the_chosen_site_Å": 2.26, "film's_change": {"furthest_move": "Zn by 2.39 Å", "move_over_0.5_Å": "1 Zn and 5 O", "bonds_broken": "1 In–O and 1 Zn–O", "bonds_made": "1 In–O and 2 Zn–O"}, "atoms_within_3.5_Å_xyz": "O -0.67 0.11 -0.30; O 0.67 -0.11 0.30; In -0.92 -1.90 -0.58; Ga 1.92 0.40 -1.04; Zn -0.72 1.95 -0.91; In 0.72 1.13 2.16; O 0.06 2.54 0.84; O 0.91 1.57 -1.97; O -2.03 -1.69 1.36; O 1.97 -1.11 -2.20; O 0.63 -3.15 -0.36; O 2.56 0.02 1.99; O 0.59 -2.24 2.47", "its_own_atoms'_wavenumbers_cm⁻¹": [852, 654, 511, 372, 232, 221], "formation_energy_eV": {"r²SCAN": 3.74, "HSE06": 4.12, "DD-PBE0": 5.42, "HISS": 4.95, "HSE06, relaxed": 4.16}, "of_which_the_images'_correction_in_r²SCAN_eV": 0.52}, {"charge": "+1", "starting_structures": "12, of which 10 spread the hole over many atoms", "atoms_with_at_least_0.1_of_the_hole's_spin": [{"atom": "O", "its_metals_(and_how_many_O_each_has)": "Zn at 1.97 Å (4 O), Zn at 2.02 Å (4 O), In at 2.21 Å (6 O)", "Bader_charge_e": -0.88, "spin": 0.66}], "from_the_chosen_site_Å": 0.18, "film's_change": {"furthest_move": "O by 0.69 Å", "move_over_0.5_Å": "1 O", "bonds_made": "1 Zn–O"}, "atoms_within_3.5_Å_xyz": "O 0.00 0.00 0.00; Zn -1.70 -0.63 -0.78; Zn 1.19 1.61 0.30; In 1.30 -1.63 0.72; O 0.01 2.81 -0.64; O 1.24 -2.14 -1.54; O 2.61 -0.14 1.42; O 0.09 -1.48 2.61; O -2.78 -1.28 0.60; O -1.86 0.56 -2.60; O -0.21 -3.20 0.50; O 2.85 1.49 -0.78; O -1.58 -2.17 -2.03", "formation_energy_eV": {"r²SCAN": 1.79, "HSE06": 2.26, "DD-PBE0": 2.9, "HISS": 2.66, "HSE06, relaxed": 2.19}, "of_which_the_images'_correction_in_r²SCAN_eV": 0.14, "the_hole_as_it_relaxed_in_HSE06_directly,_with_that_method's_lengths_and_spins": {"atoms_with_at_least_0.1_of_the_hole's_spin": [{"atom": "O", "spin": 0.9}], "from_the_chosen_site_Å": 0.21, "from_the_other_charges'_forms_Å": {"+2": 2.4}, "film's_change": {"furthest_move": "O by 0.69 Å", "move_over_0.5_Å": "1 O and 1 Zn", "bonds_made": "1 Zn–O"}, "formation_energy_eV": {"HSE06, relaxed": 2.19}}}], "between_the_charges'_forms_in_r²SCAN_Å": {"+2 and +1": 2.4}, "notes": ["At charge +2, the film doesn't go back once the defect is undone, but in r²SCAN stays 0.37 eV over where it began.", "In r²SCAN the level (+2/0) is under the valence edge, so that charge's holes would rather be in the band.", "In r²SCAN the level (+2/+1) is under the valence edge, so that charge's holes would rather be in the band.", "In r²SCAN the level (+1/0) is under the valence edge, so that charge's holes would rather be in the band."], "note_on_the_runs": "A run of rough relaxations has up to four, with the time of all and the steps of the longest.", "run_times": ["rough r²SCAN relaxations of a search, in our DFT code, 33 runs (168 atoms): 113 to 2,537 s each on 4 vCPUs (AMD EPYC, Intel Xeon).", "relaxations with a learned potential, and not DFT (168 atoms): 6 s on one shared H100.", "r²SCAN relaxation and single point, in our DFT code, 5 runs (168 atoms): 197 to 609 s each on 8 vCPUs (AMD EPYC, Intel Xeon).", "single points in HSE06, DD-PBE0, HISS, with the search for lower states, in our DFT code, 3 runs (168 atoms): 45 to 128 s each on one H100.", "HSE06 relaxation and single point, in our DFT code, 4 runs (168 atoms): 27 to 76 s each on one H100.", "r²SCAN force constants by finite differences, in our DFT code, 2 runs (168 atoms): 289 to 911 s each on 8 vCPUs (AMD EPYC, Intel Xeon).", "r²SCAN relaxation and single point, in our DFT code (168 atoms): 16 s on one H200.", "rough r²SCAN relaxations of a search, in our DFT code (168 atoms): 14 s on one H200.", "single points in HSE06, DD-PBE0, HISS, with the search for lower states, in our DFT code (168 atoms): 40 s on one H200.", "HSE06 relaxation and single point, in our DFT code (168 atoms): 22 s on one H200.", "single points in r²SCAN, HSE06, DD-PBE0, HISS, with the search for lower states, in our DFT code (168 atoms): 138 s on one H200.", "single points in HSE06, with the search for lower states, in our DFT code (168 atoms): 42 s on one H200."]}